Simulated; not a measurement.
{"formula": "Ti2AuSn", "space_group": "I4/mmm", "property": "electric field gradients and quadrupole couplings", "method": {"name": "r²SCAN", "program": "dft", "known_error": "These runs use the DFT code's usual PAW data, as the ground state did."}, "notes": ["The gradients are for atoms at rest. Vzz is the tensor's principal value of largest size. A coupling is the size of eQVzz/h, for the isotope's tabulated quadrupole moment Q (Stone, IAEA, INDC(NDS)-0833, 2021).", "Spin–orbit coupling is left out, which can move the gradients at and beside Au and Sn. In our tests it moved some heavy elements' by next to nothing, and Bi's in Bi₂Se₃ by over half.", "The gradients are those of the magnetic state, whose order, uneven filling of the orbitals or slight distortion can give a site a gradient or an asymmetry that the structure's symmetry forbids. Where it makes a site's atoms differ, the largest is given. An NQR line leaves out the hyperfine field of that order, which would split it.", "The remaining notes are on the crystal's structure and ground state.", "r²SCAN can give a metal moments that are too large, or that the real one lacks, and can choose the wrong order."], "caution": "Some of these results are doubtful; see the notes after them.", "values": {"sites": {"Ti": {"Vzz_1e21_V_per_m2": 0.42, "asymmetry": 0.0, "isotope": "49Ti", "quadrupole_coupling_size_MHz": 2.49, "highest_NQR_line_MHz": 0.534}, "Au": {"Vzz_1e21_V_per_m2": -26.5, "asymmetry": 0.0, "Vzz_axis": "along c", "isotope": "197Au", "quadrupole_coupling_size_MHz": 350, "highest_NQR_line_MHz": 175}, "Sn": {"Vzz_1e21_V_per_m2": -18.0, "asymmetry": 0.0}}}, "structure": {"cell": {"a": 4.112, "c": 8.497}, "sites": [["Ti", "4d", 0, 0.5, 0.25], ["Au", "2a", 0, 0, 0], ["Sn", "2b", 0, 0, 0.5]], "relaxed_in": "r²SCAN", "starting_structure": "a calculated one from the Alexandria database"}, "ground_state": {"method": "r²SCAN", "program": "dft", "energy_above_hull_meV_per_atom": 0, "magnetic_order": "antiferromagnetic"}, "notes_on_the_results": {"notes": ["By Löwdin's projections in the DFT code, Au's d orbitals hold 9.56 electrons, and dxy + dx²−y² − (dxz + dyz)/2 − dz² is +0.02, with z along the axis of Vzz. These counts move charge from anions to cations, so they compare only between sites with like neighbours, and to about 0.03 electron. A positive imbalance makes Vzz more positive, but uneven p orbitals, which aren't counted, often outweigh it.", "The gradient at Au is less sure than the known error says. Those of linear gold(I) were 11 to 38% too small, and those of square-planar gold(III) up to 1.9 mm/s off, most of all where the measured one is near zero.", "At Ti and Sn, a coarser mesh of k-points may change the gradient by up to a quarter, or by 0.04 × 10²¹ V/m² where it is small."]}, "run_times": {"this_property": ["r²SCAN single point with electric field gradients (8 atoms, 2,700 k-points, spin-polarised): 38 s on 16 vCPUs (Intel Xeon).", "r²SCAN single point with electric field gradients on a coarser k-mesh as a check (8 atoms, 1,210 k-points, spin-polarised): 2.9 min on 4 vCPUs (Intel Xeon).", "r²SCAN single point (8 atoms, 576 k-points, spin-polarised): 40 s on 4 vCPUs (AMD EPYC).", "Together these used 24 vCPU-minutes."]}}